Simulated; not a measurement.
{"formula": "Zn11In3", "space_group": "Immm", "property": "Bader charges", "method": {"name": "r²SCAN, with Bader's analysis of the density", "program": "our DFT code", "known_error": "In our tests on over 100 crystals, our DFT code's and VASP's mean charges of an element differed by 0.01 e in the median, and by about 0.3 e at most, in perchlorates, where our DFT code's match a calculation with all the electrons."}, "notes": ["Sites are numbered by element in the order of the structure's list, and are given only where an element's atoms differ by 0.05 e or more.", "A Bader charge is not an oxidation state: in a salt it's usually smaller, and in an alloy it also counts how the atoms share the space.", "Our own script averages the atoms' charges, and gives any maximum of the density on a bond between two like atoms of a non-metal or metalloid to those atoms.", "Electrons between the atoms, as in an electride, count as an atom's unless the density has a maximum there."], "values": {"mean_charges_e": {"Zn": -0.08, "In": 0.28}, "charges_of_unlike_sites_e": {"Zn1": -0.06, "Zn2": -0.05, "Zn3": -0.13, "Zn4": -0.03}, "mean_basin_volumes_Å3": {"Zn": 16.2, "In": 21.8}}, "structure": {"cell": {"a": 4.099, "b": 9.922, "c": 11.959}, "sites": [["Zn", "2a", 0, 0, 0], ["Zn", "4h", 0, 0.3196, 0.5], ["Zn", "8l", 0, 0.1286, 0.3458], ["Zn", "8l", 0, 0.2171, 0.1351], ["In", "2d", 0.5, 0, 0.5], ["In", "4j", 0.5, 0, 0.2024]], "relaxed_in": "r²SCAN", "starting_structure": "a calculated one from the Alexandria database"}, "ground_state": {"method": "r²SCAN", "program": "our DFT code", "energy_above_hull_meV_per_atom": 96, "magnetic_order": "none"}, "run_times": {"this_property": ["Our DFT code, r²SCAN single point with Bader charges (14 atoms, 375 k-points): 22 s on 16 vCPUs (Intel Xeon)."]}}